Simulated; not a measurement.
{"formula": "RaFeAsO", "space_group": "P4/nmm", "property": "Bader charges", "method": {"name": "r²SCAN, with Bader's analysis of the density", "program": "our DFT code", "known_error": "In our tests on over 100 crystals, our DFT code's and VASP's mean charges of an element differed by 0.01 e in the median, and by about 0.3 e at most, in perchlorates, where our DFT code's match a calculation with all the electrons."}, "notes": ["A Bader charge is not an oxidation state: in a salt it's usually smaller, and in an alloy it also counts how the atoms share the space.", "Our own script averages the atoms' charges, and gives any maximum of the density on a bond between two like atoms of a non-metal or metalloid to those atoms.", "Electrons between the atoms, as in an electride, count as an atom's unless the density has a maximum there.", "The values leave out spin–orbit coupling.", "The remaining notes are on the crystal's structure and ground state.", "Nearly all the compounds of Ra from which the hull is built are copies of like elements' compounds, so a missing competing phase is likelier than usual.", "In square sheets of Fe in tetrahedra, r²SCAN gives moments that are too large, and often a gap. Real crystals with such sheets are mostly metals, with smaller moments or, as in FeSe and LiFeAs, no magnetic order.", "r²SCAN can give a metal moments that are too large, or that the real one lacks, and can choose the wrong order."], "structure": {"origin_choice": 2, "cell": {"a": 4.207, "c": 10.771}, "sites": [["Ra", "2c", 0.25, 0.25, 0.3652], ["Fe", "2a", 0.75, 0.25, 0], ["As", "2c", 0.25, 0.25, 0.8849], ["O", "2b", 0.75, 0.25, 0.5]], "relaxed_in": "r²SCAN", "starting_structure": "a guess, made by putting other elements into another crystal's structure, with its cell estimated from like compounds, by learned potentials and a fit to DFT's volumes"}, "values": {"mean_charges_e": {"Ra": 1.52, "Fe": 0.63, "As": -0.89, "O": -1.26}, "mean_basin_volumes_Å3": {"Ra": 31.8, "Fe": 14.7, "As": 32.3, "O": 16.5}}, "ground_state": {"method": "r²SCAN", "program": "our DFT code", "energy_above_hull_meV_per_atom": 283, "magnetic_order": "ferrimagnetic"}, "run_times": {"this_property": ["Our DFT code, r²SCAN single point with Bader charges (8 atoms, 432 k-points, spin-polarised): 2.4 min on 4 vCPUs (Intel Xeon)."]}}